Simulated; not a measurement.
{"formula": "C10H15Cl2N3Zn", "space_group": "P-1", "property": "Bader charges", "method": {"name": "r²SCAN+rVV10, with Bader's analysis of the density", "program": "our DFT code", "known_error": "In our tests on over 100 crystals, our DFT code's and VASP's mean charges of an element differed by 0.01 e in the median, and by about 0.3 e at most, in perchlorates, where our DFT code's match a calculation with all the electrons."}, "notes": ["Sites are numbered by element in the order of the structure's list, and are given only where an element's atoms differ by 0.05 e or more.", "A Bader charge is not an oxidation state: in a salt it's usually smaller, and in an alloy it also counts how the atoms share the space.", "Our own script averages the atoms' charges, and gives any maximum of the density on a bond between two like atoms of a non-metal or metalloid to those atoms.", "The remaining notes are on the crystal's structure and ground state.", "In a crystal of molecules, the gap in r²SCAN+rVV10 was typically 35 to 45% narrower than by G₀W₀ in our tests."], "structure": {"cell": {"a": 7.21, "b": 7.884, "c": 11.477, "alpha": 99.54, "beta": 103.96, "gamma": 100.07}, "sites": [["N", "2i", -0.0054, 0.1935, 0.2202], ["N", "2i", 0.0897, 0.931, 0.3145], ["N", "2i", 0.2836, 0.3179, 0.1208], ["H", "2i", 0.0855, 0.5935, 0.456], ["H", "2i", 0.045, 0.1645, 0.9731], ["H", "2i", 0.0969, 0.5665, 0.7825], ["H", "2i", 0.1205, 0.7009, 0.9272], ["H", "2i", 0.1696, 0.5498, 0.1216], ["H", "2i", 0.1844, 0.3474, 0.9368], ["H", "2i", 0.2482, 0.3489, 0.5401], ["H", "2i", 0.2628, 0.4995, 0.2663], ["H", "2i", 0.2652, 0.8422, 0.7271], ["H", "2i", 0.2914, 0.7824, 0.3612], ["H", "2i", 0.2822, 0.1576, 0.9563], ["H", "2i", 0.3494, 0.0985, 0.6276], ["H", "2i", 0.4389, 0.6823, 0.903], ["H", "2i", 0.4403, 0.5518, 0.7607], ["H", "2i", 0.4956, 0.5265, 0.1013], ["Zn", "2i", 0.2595, 0.1127, 0.2335], ["C", "2i", 0.0266, 0.6543, 0.8324], ["C", "2i", 0.0297, 0.6963, 0.4163], ["C", "2i", 0.0851, 0.0345, 0.6813], ["C", "2i", 0.1301, 0.8833, 0.7327], ["C", "2i", 0.1469, 0.8014, 0.3633], ["C", "2i", 0.1524, 0.2711, 0.5809], ["C", "2i", 0.1773, 0.4419, 0.1709], ["C", "2i", 0.193, 0.2426, 0.9891], ["C", "2i", 0.2107, 0.1322, 0.6298], ["C", "2i", 0.4877, 0.4088, 0.1408], ["Cl", "2i", 0.3699, 0.907, 0.1224], ["Cl", "2i", 0.4943, 0.2631, 0.4081]], "relaxed_in": "r²SCAN+rVV10", "starting_structure": "a measured one from the Crystallography Open Database"}, "values": {"mean_charges_e": {"N": -1.25, "H": 0.06, "Zn": 1.21, "C": 0.3, "Cl": -0.7}, "charges_of_unlike_sites_e": {"N1": -1.31, "N2": -1.34, "N3": -1.1, "H1": 0.07, "H2": 0.04, "H3": 0.04, "H4": 0.08, "H5": 0.04, "H6": 0.0, "H7": 0.12, "H8": 0.03, "H9": 0.14, "H10": 0.1, "H11": 0.07, "H12": 0.11, "H13": 0.04, "H14": 0.05, "H15": 0.02, "C1": 0.34, "C2": -0.04, "C3": 0.53, "C4": 0.73, "C5": 0.58, "C6": -0.03, "C7": 0.32, "C8": 0.29, "C9": -0.01, "C10": 0.29}, "mean_basin_volumes_Å3": {"N": 11.8, "H": 6.4, "Zn": 10.9, "C": 9.4, "Cl": 33.8}}, "ground_state": {"method": "r²SCAN+rVV10", "program": "our DFT code", "energy_above_hull_meV_per_atom": 172, "magnetic_order": "none"}, "notes_on_the_results": {"notes": ["The remaining notes are on the crystal's structure and ground state.", "Its volume ends 7% smaller than in the measured structure from which it began. The calculation leaves out thermal and zero-point expansion."]}, "run_times": {"this_property": ["Our DFT code, r²SCAN+rVV10 single point with Bader charges (62 atoms, 75 k-points): 59 s on 16 vCPUs (Intel Xeon)."]}}